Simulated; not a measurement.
{"formula": "Rb2MnSe2S", "space_group": "P-1", "property": "relaxed structure and formation energy", "method": {"name": "r²SCAN+rVV10", "program": "dft"}, "notes": ["A learned potential took the relaxation's first steps, and DFT finished it. No distortion of lower symmetry was looked for, except any that an order of spins or orbitals brings, so the crystal may be unstable against one.", "The hull is built from a list of measured and predicted phases of these elements, in the same method. Most of those were relaxed by a learned potential and then loosely by DFT, which in a few left the potential's cell as it was.", "In our tests the cohesive energies of 22 transition metals missed by 0.4 eV per atom on average, and a compound carries its elements' errors in proportion.", "A label such as Rb1 counts that element's sites, in the structure's order.", "Our list of phases has no other structure of this formula, so none was compared.", "Its gap is called direct or indirect in the zone of the magnetic cell, which is twice as large as the crystal's primitive cell and folds its bands.", "Without a U, the gap in r²SCAN+rVV10 of a compound with moments on an open d shell can be several times too narrow.", "r²SCAN+rVV10 can choose the wrong magnetic order, or give one to a crystal that really has none."], "values": {"formation_energy_eV_per_atom": -1.05, "energy_above_hull_meV_per_atom": 113, "cohesive_energy_eV_per_atom": 3.32, "band_gap_eV": 0.39, "gap_is_direct": false, "least_direct_gap_eV": 0.43, "density_g_per_cm3": 3.68, "volume_Å3_per_atom": 31.25, "magnetic_order": "antiferromagnetic", "kind_of_order_is_decided_in_this_method": true, "net_moment_μB_per_formula_unit": 0.0, "dimensions_of_bonding": 3, "is_polar": false, "nearest_neighbours_Å": {"Mn–S": 2.21, "Mn–Se": 2.27, "Rb–Se": 3.42}, "neighbours": {"Rb1": "5 Se at 3.42 to 3.50 Å and 2 S at 3.48 and 3.51 Å", "Rb2": "5 Se at 3.46 to 3.58 Å and 2 S at 3.52 and 3.72 Å [1 more S at 4.20 Å]", "Mn": "2 S at 2.21 and 2.22 Å, 2 Se at 2.27 and 2.28 Å and 1 Mn at 2.97 Å [MnS₂Se₂ tetrahedron, angles 96 to 116°]", "Se1": "1 Mn at 2.28 Å and 5 Rb at 3.42 to 3.58 Å", "Se2": "1 Mn at 2.27 Å and 5 Rb at 3.45 to 3.51 Å", "S": "2 Mn at 2.21 and 2.22 Å (84° apart) and 4 Rb at 3.48 to 3.72 Å"}, "shortest_distances_of_other_pairs_Å": {"Rb–Mn": 3.84}, "lowest_mixture_of_other_formulas": [{"formula": "Rb2Se3", "space_group": "Cmc2_1", "share_of_atoms": 0.417, "formation_energy_eV_per_atom": -0.967, "structure_is_from": "the Materials Project"}, {"formula": "Rb2Mn3S4", "space_group": "Ibam", "share_of_atoms": 0.375, "formation_energy_eV_per_atom": -1.315, "structure_is_from": "the Materials Project"}, {"formula": "Rb2MnSe2", "space_group": "Ibam", "share_of_atoms": 0.208, "formation_energy_eV_per_atom": -1.282, "structure_is_from": "the Materials Project"}], "energy_above_that_mixture_meV_per_atom": 113}, "structure": {"cell": {"a": 6.93, "b": 7.171, "c": 8.961, "alpha": 70.94, "beta": 70.11, "gamma": 66.74}, "sites": [["Rb", "2i", 0.0853, 0.1819, 0.1487], ["Rb", "2i", 0.3428, 0.5507, 0.3206], ["Mn", "2i", 0.3858, 0.0427, 0.6647], ["Se", "2i", 0.1675, 0.3508, 0.7346], ["Se", "2i", 0.3872, 0.8207, 0.9119], ["S", "2i", 0.2929, 0.9487, 0.4928]], "relaxed_in": "r²SCAN+rVV10", "before_relaxation": {"source": "a calculated one from the Open Quantum Materials Database", "space_group": "P-1", "cell": {"a": 7.071, "b": 7.546, "c": 8.843, "alpha": 73.28, "beta": 68.55, "gamma": 66.09}, "sites": [["Rb", "2i", 0.0877, 0.1892, 0.1452], ["Rb", "2i", 0.3387, 0.5622, 0.3114], ["Mn", "2i", 0.3904, 0.0465, 0.6531], ["Se", "2i", 0.1825, 0.3485, 0.721], ["Se", "2i", 0.3821, 0.8356, 0.8937], ["S", "2i", 0.2822, 0.9635, 0.4903]]}}, "notes_on_the_results": {"notes": ["Through its 2 Se and 2 S, Mn shares an edge with 1 Mn. That count leaves out Rb.", "The formation energy is relative to bcc Rb, antiferromagnetic δ-Mn (lower in r²SCAN+rVV10 than its usual form), trigonal Se and orthorhombic S₈."], "on_the_method": {"known_error": "On compounds with a large volume per atom in our tests, it missed measured formation enthalpies by 0.06 eV per atom and volumes by 1.7% on average. Its competing phases and elements may have used any of our builds. Put on one zero, their energies agreed within 0.13 meV per atom in nine of ten, but about one magnetic run in fifty ended in another state."}}, "run_times": {"relaxation_and_ground_state": ["The learned potential PET-OMat, first guess at the structure, which DFT may not use (12 atoms): 9 s on 4 vCPUs (AMD EPYC).", "r²SCAN+rVV10 single point, 42 runs: from 11 s (12 atoms, 36 k-points, spin-polarised) to 74 s (24 atoms, 60 k-points, spin-polarised) on 16 vCPUs, summing to 27 min.", "r²SCAN+rVV10 relaxation, 13 runs (spin-polarised): from 32 s (24 atoms, 32 k-points, 2 steps) to 4.0 min (24 atoms, 60 k-points, 8 steps) on 16 vCPUs (Intel Xeon), summing to 18 min.", "r²SCAN+rVV10 single point with band energies, 2 runs (24 atoms, 60 k-points, spin-polarised): 1.7 min (bands at 53 k-points) and 2.3 min (bands at 114 k-points) on 16 vCPUs (Intel Xeon).", "Together these used 13 vCPU-hours."]}}